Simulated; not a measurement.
{"material": "amorphous Al₆₈Sr₃₂ oxide", "family": "silicate glasses and oxynitrides", "design": {"base": "Al", "second": "Sr", "second_percent": 32, "third": null, "third_percent": 0, "fourth": null, "fourth_percent": 0, "nitrogen": 0}, "nominal_atomic_percent": {"Al": 29.06, "O": 57.26, "Sr": 13.68}, "method": "One cell of this glass, which learned potentials quenched from the melt and DFT then relaxed. One cell's values scatter about the glass's. Springs kept the hot anions from pairing. So fast a quench leaves more disorder than a real glass has, and the composition may really crystallise or unmix. VASP then calculated the cells in r²SCAN+rVV10 at one k-point, without spin. A cell counts as relaxed if no force is over 0.15 eV/Å. A learned potential proposes how the ions follow a strain or a field, and directions in which it slides are pinned. That can leave one cell's modulus a fifth too high. The moduli are Voigt's averages, an upper bound. Neighbours are counted within 1.32 times the cation's usual distance to its three nearest anions, and their means are over the cations. The mean bond length averages each kind of bond's median. The formation energy is from the elements' crystals and molecules, whose runs had their own cutoff and k-meshes, with no correction. The electrons' responses are plain r²SCAN's. The spectrum is of independent electrons on a finer mesh, with the empty bands raised by HSE06's shift. Tauc's line is fitted where α is 30,000 to 200,000 per cm, and no gap is given where it ends well below the cells' lowest transitions. The index is at 633 nm, from ε∞ in a finite field, with that spectrum's dispersion.", "check_against_measurements": {"summary": "Against measurements on dense films and bulk glasses of oxides and oxynitrides, this method's mean error, and its root-mean-square error in a change, were: density 1% low and 5% (45 cases); Young's modulus 18% low and 21% (29 cases); index 1% high and 3% (34 cases); dielectric constant κ 3% low and 37% (76 cases); Tauc gap 13% low and 23% (31 cases, and 1 with no value). Over amorphous materials of all sorts, they were 1% high and 2% for 50 bond lengths, and 1% high and 13% for 53 coordination numbers. No formation energy or thermal conductivity was compared.", "properties": {"density": {"bar": "met", "least_change_taken_as_resolved": "12%"}, "Young's modulus": {"bar": "missed, with an error in a change of 21% (23% among films), against a bar of 11% and 64% for predicting no change", "least_change_taken_as_resolved": "26%"}, "refractive index": {"bar": "missed, with an error in a change of 4.1% among films, against a bar of 3.5% and 19% for predicting no change", "least_change_taken_as_resolved": "7%"}, "dielectric constant κ": {"bar": "missed, with an error in a change of 37% (45% among films), against a bar of 15% and 90% for predicting no change", "least_change_taken_as_resolved": "57%"}, "Tauc gap": {"bar": "missed, with an error in a change of 23%, against a bar of 9% and 39% for predicting no change", "least_change_taken_as_resolved": "26%"}, "mean bond length": {"bar": "missed, with an error in a change of 2.7% among films, against a bar of 2% and 22% for predicting no change", "least_change_taken_as_resolved": "4%"}, "mean coordination number": {"bar": "missed, with an error in a change of 13% (15% among films), against a bar of 10% and 69% for predicting no change", "least_change_taken_as_resolved": "17%"}}}, "atoms_in_the_cell": {"Al": 30, "O": 59, "Sr": 14}, "density_g_per_cm3": 3.467, "youngs_modulus_gpa": 82.575, "mean_coordination": 5.045, "mean_bond_length_angstrom": 2.146, "formation_energy_ev_per_atom": -3.259, "static_dielectric_constant": 9.755, "refractive_index": 1.669, "tauc_gap_ev": 5.161, "bulk_modulus_gpa": 65.85, "shear_modulus_gpa": 31.981, "electronic_dielectric_constant": 2.736, "hse06_gap_between_levels_at_gamma_ev": 4.926, "failures": [], "structure_from_the_learned_potential": {"cubic_cell_side_angstrom": 11.264, "positions_angstrom": {"Al": [[10.01, 10.75, 5.768], [3.272, 6.677, 10.836], [5.548, 6.335, 4.077], [10.785, 7.695, 1.811], [10.312, 4.417, 10.304], [7.062, 5.534, 6.758], [7.237, 10.499, 7.109], [4.162, 5.746, 8.218], [7.072, 0.865, 4.294], [6.604, 1.049, 9.512], [7.953, 7.274, 2.83], [0.999, 10.153, 3.509], [6.926, 4.141, 3.704], [1.336, 9.086, 6.411], [8.828, 10.261, 9.635], [8.921, 8.084, 7.351], [1.64, 3.985, 6.18], [1.085, 5.079, 1.199], [6.154, 7.888, 8.402], [7.895, 4.843, 1.355], [10.036, 5.353, 7.485], [7.151, 1.767, 1.371], [3.826, 0.495, 3.03], [2.8, 6.35, 5.506], [6.237, 6.801, 0.154], [9.535, 1.594, 10.583], [0.237, 11.119, 8.504], [8.52, 8.063, 10.862], [4.325, 1.066, 0.142], [1.918, 3.338, 3.668]], "O": [[1.636, 0.581, 9.168], [10.186, 0.073, 9.754], [9.879, 2.894, 9.467], [9.135, 8.619, 9.038], [3.591, 5.271, 9.805], [6.985, 7.416, 9.93], [0.226, 9.887, 5.158], [7.695, 7.26, 1.06], [3.075, 2.026, 3.54], [3.536, 11.238, 1.314], [4.686, 7.394, 0.392], [4.169, 7.092, 4.788], [0.243, 0.338, 2.991], [8.753, 9.655, 6.53], [10.2, 7.931, 0.19], [10.755, 0.51, 7.016], [7.76, 11.224, 8.635], [0.702, 2.918, 4.881], [5.467, 1.908, 1.137], [1.515, 7.512, 5.674], [2.941, 5.427, 6.995], [9.896, 5.679, 9.174], [4.496, 7.442, 8.416], [2.755, 10.401, 3.705], [10.151, 1.494, 0.897], [6.603, 2.336, 8.368], [5.107, 0.326, 10.012], [6.647, 0.386, 6.016], [10.054, 6.959, 6.733], [9.495, 8.06, 3.023], [6.498, 7.745, 3.631], [2.169, 4.907, 4.618], [2.731, 2.759, 6.826], [7.093, 2.667, 4.692], [8.152, 5.498, 3.029], [7.727, 0.682, 2.598], [6.437, 5.075, 0.32], [7.726, 1.565, 10.873], [6.55, 5.299, 5.155], [0.212, 4.549, 7.007], [0.722, 8.885, 2.329], [3.173, 2.312, 11.071], [5.73, 5.016, 7.784], [7.61, 3.292, 2.154], [8.498, 4.576, 7.073], [9.13, 4.566, 0.251], [2.37, 8.128, 10.457], [8.199, 9.789, 11.16], [1.273, 3.573, 2.09], [2.814, 9.989, 6.576], [5.42, 4.903, 3.055], [5.346, 0.284, 3.849], [2.572, 5.974, 1.043], [0.01, 6.076, 2.151], [5.989, 9.449, 7.639], [7.368, 7.204, 7.257], [0.536, 9.412, 7.974], [9.016, 0.567, 4.839], [0.677, 4.591, 10.81]], "Sr": [[4.777, 9.519, 5.226], [5.201, 2.702, 6.42], [4.264, 4.075, 1.115], [9.439, 10.489, 1.905], [2.065, 3.112, 9.206], [8.783, 2.134, 6.962], [3.405, 9.915, 8.948], [0.29, 7.504, 9.48], [1.295, 1.29, 0.908], [7.418, 4.245, 9.527], [1.811, 0.873, 5.712], [10.017, 2.255, 3.207], [10.969, 6.328, 4.548], [3.094, 8.739, 1.614]]}}, "structure_relaxed_by_dft": {"cubic_cell_side_angstrom": 11.26, "positions_angstrom": {"Al": [[10.005, 10.743, 5.762], [3.256, 6.668, 10.837], [5.546, 6.336, 4.067], [10.789, 7.694, 1.808], [10.312, 4.416, 10.295], [7.057, 5.537, 6.751], [7.233, 10.502, 7.103], [4.155, 5.742, 8.211], [7.07, 0.87, 4.293], [6.604, 1.042, 9.514], [7.958, 7.277, 2.83], [1.001, 10.144, 3.513], [6.931, 4.142, 3.702], [1.33, 9.08, 6.412], [8.82, 10.256, 9.636], [8.916, 8.085, 7.346], [1.649, 3.992, 6.186], [1.08, 5.067, 1.202], [6.148, 7.887, 8.394], [7.9, 4.841, 1.353], [10.032, 5.357, 7.478], [7.158, 1.77, 1.364], [3.824, 0.491, 3.039], [2.797, 6.35, 5.494], [6.235, 6.796, 0.151], [9.541, 1.595, 10.577], [0.232, 11.113, 8.503], [8.513, 8.059, 10.855], [4.326, 1.059, 0.147], [1.913, 3.335, 3.673]], "O": [[1.637, 0.573, 9.171], [10.182, 0.073, 9.754], [9.883, 2.893, 9.456], [9.124, 8.619, 9.032], [3.574, 5.268, 9.794], [6.978, 7.416, 9.923], [0.226, 9.881, 5.158], [7.692, 7.257, 1.06], [3.073, 2.024, 3.547], [3.537, 11.234, 1.323], [4.678, 7.38, 0.385], [4.158, 7.093, 4.766], [0.244, 0.336, 3.001], [8.746, 9.655, 6.524], [10.194, 7.938, 0.191], [10.748, 0.505, 7.014], [7.76, 11.223, 8.629], [0.698, 2.922, 4.888], [5.475, 1.913, 1.122], [1.512, 7.509, 5.675], [2.943, 5.417, 6.978], [9.892, 5.683, 9.169], [4.487, 7.44, 8.404], [2.754, 10.4, 3.718], [10.151, 1.499, 0.899], [6.588, 2.336, 8.374], [5.109, 0.313, 10.018], [6.653, 0.411, 6.024], [10.042, 6.957, 6.717], [9.502, 8.061, 3.019], [6.499, 7.746, 3.626], [2.165, 4.907, 4.61], [2.733, 2.753, 6.825], [7.102, 2.674, 4.69], [8.163, 5.499, 3.026], [7.72, 0.684, 2.595], [6.441, 5.07, 0.316], [7.735, 1.555, 10.868], [6.554, 5.307, 5.145], [0.217, 4.56, 7.003], [0.738, 8.876, 2.329], [3.17, 2.306, 11.076], [5.724, 5.017, 7.775], [7.61, 3.292, 2.152], [8.493, 4.577, 7.072], [9.128, 4.56, 0.242], [2.358, 8.126, 10.468], [8.189, 9.785, 11.158], [1.259, 3.558, 2.094], [2.811, 9.985, 6.583], [5.424, 4.905, 3.044], [5.345, 0.28, 3.855], [2.569, 5.96, 1.052], [0.008, 6.07, 2.147], [5.986, 9.45, 7.634], [7.362, 7.205, 7.252], [0.52, 9.408, 7.968], [9.012, 0.566, 4.832], [0.682, 4.586, 10.805]], "Sr": [[4.771, 9.505, 5.233], [5.2, 2.697, 6.425], [4.269, 4.08, 1.103], [9.428, 10.489, 1.909], [2.061, 3.085, 9.204], [8.772, 2.136, 6.949], [3.409, 9.901, 8.954], [0.286, 7.514, 9.481], [1.294, 1.278, 0.916], [7.42, 4.248, 9.514], [1.806, 0.872, 5.712], [10.017, 2.263, 3.208], [10.963, 6.328, 4.546], [3.11, 8.735, 1.625]]}}, "run_times": ["melt and quench on the learned potential PET-MAD-S 1.6 (with VASP's single points, to correct its pressure), 6 runs (98 to 103 atoms): 6,741 to 10,944 s each on 4 vCPUs (AMD EPYC).", "r²SCAN+rVV10 relaxation in VASP, 6 runs (98 to 103 atoms): 309 to 832 s each on 16 vCPUs (AMD EPYC, Intel Xeon).", "r²SCAN response to a field in VASP, 4 runs (103 atoms): 737 to 1,138 s each on 16 vCPUs (AMD EPYC, Intel Xeon).", "r²SCAN+rVV10 force constants in VASP, 4 runs (103 atoms): 472 to 678 s each on 16 vCPUs (AMD EPYC, Intel Xeon).", "r²SCAN+rVV10 elastic constants in VASP, 6 runs (98 to 103 atoms): 952 to 1,231 s each on 16 vCPUs (AMD EPYC, Intel Xeon).", "HSE06 levels in VASP, 4 runs (103 atoms): 147 to 329 s each on 16 vCPUs (AMD EPYC, Intel Xeon).", "r²SCAN optical spectrum in VASP, 4 runs (103 atoms): 667 to 944 s each on 16 vCPUs (AMD EPYC, Intel Xeon)."]}